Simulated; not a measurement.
{"formula": "Ca10Si6F", "space_group": "I-42m", "property": "surface energy and work function", "of": {"face": "(1 0 1)", "terminations": ["Ca, with Si at 0.48 Å, Ca at 0.95 Å and Si at 1.39 Å beneath it as cut", "Si, with Ca at 0.65 Å beneath it as cut"]}, "method": {"name": "r²SCAN on a slab", "program": "dft", "known_error": "In our r²SCAN tests on four faces of Fe and Ni, work functions were 0.25 to 1.0 eV too low, and Fe's mean surface energy matched measurement; other magnets' are untested."}, "notes": ["The slab was started in the crystal's magnetic order, and no other was tried at the face.", "The surface stress is rough: in our test on one face of a metal, it went from 0.8 to 1.9 N/m with the mesh and the thickness.", "The cut breaks 19.0 Ca–Si (3.05 to 3.67 Å) and 9.5 Ca–Ca (3.48 to 3.88 Å) bonds per nm², for the two new faces together.", "The slab's two sides differ, so its energy and stress are their means, and any pair of numbers is in the order of the terminations.", "The slab is bare and stoichiometric. A learned potential (PET-OMat) chose its cut and starting positions, from which r²SCAN relaxed it, with its middle held. A reconstruction may have been missed, and no other thickness was tried."], "caution": "The crystal's structure or ground state is in some doubt; see the notes after the results.", "values": {"mean_surface_energy_J_per_m2": 0.95, "work_function_eV": [2.92, 3.31], "mean_tensile_surface_stress_averaged_over_directions_N_per_m": 0.1, "outer_atoms_move_out_from_slab_middle_A": [{"Ca": -0.1}, {"Si": -0.18}]}, "structure": {"cell": {"a": 7.63, "c": 14.673}, "sites": [["Ca", "4d", 0, 0.5, 0.25], ["Ca", "8i", 0.1676, 0.1676, 0.101], ["Ca", "8i", 0.18, 0.18, 0.3904], ["Si", "4c", 0, 0.5, 0], ["Si", "8i", 0.1117, 0.1117, 0.7473], ["F", "2a", 0, 0, 0]], "relaxed_in": "r²SCAN", "starting_structure": "a calculated one from the Materials Project", "slab": {"atoms": 34, "thickness_A": 13.5, "surface_cell": {"a": 7.63, "b": 9.11, "gamma": 114.8}}}, "ground_state": {"method": "r²SCAN", "program": "dft", "energy_above_hull_meV_per_atom": 6, "magnetic_order": "ferromagnetic", "kind_of_order_is_decided_in_this_method": false}, "notes_on_the_results": {"notes": ["Another cut of this face gives 0.96 J/m², as the mean of its two sides.", "Another cut of this face gives 1.01 J/m².", "The remaining notes are on the crystal's structure and ground state.", "The magnetic order is undecided, since the lowest states are too close to rank with confidence. DFT often gives a metal weak moments that the real one lacks, so this one's may not be real."]}, "run_times": {"this_property": ["The learned potential PET-OMat, first guess at the structure, which DFT may not use (17 atoms): 8 s on 4 vCPUs (Intel Xeon).", "The learned potential PET-OMat, screening and relaxations of candidate slabs, 3 runs (at most 96 atoms): from 54 s (1 face) to 3.8 min (13 faces) on 16 vCPUs, summing to 6.1 min.", "r²SCAN relaxation in a fixed cell, 6 runs (spin-polarised, cell with vacuum): from 91 s (34 atoms, 20 k-points, 5 steps) to 11 min (51 atoms, 16 k-points, 6 steps) on 16 vCPUs, summing to 38 min.", "r²SCAN single point, 10 runs (spin-polarised): from 82 s (17 atoms, 480 k-points) to 15 min (68 atoms, 32 k-points, cell with vacuum) on 16 vCPUs, summing to 66 min.", "Together these used 29 vCPU-hours.", "These runs were for 6 cuts of its faces together."]}}